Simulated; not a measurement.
{"conductor": "Ag (fcc)", "space_group": "Fm-3m (225)", "shape": "a free-standing (111) film", "atoms_in_the_bare_cut's_repeat": "Ag3", "nominal_thickness_nm_at_r²SCAN's_lattice": 0.71, "series": ["The (111) films of Ag (fcc)", "Conductors' bare films of about 0.7 nm in thickness"], "about": "The ballistic conductance counts the channels that are open along the current, with the atoms at rest. It's the most that this perfect periodic structure could pass, with ideal contacts, and isn't a resistivity: a real line conducts far less once it's longer than a mean free path, and roughness can scatter its surface's states most.", "method": "Plane-wave PAW DFT in VASP, in r²SCAN, PBEsol, RPBE and PBEsol+SOC, at 450 eV, with the datasets Ag, about 15 Å of vacuum and no dipole correction. The structure is r²SCAN's, and in PBEsol and RPBE it's scaled evenly to that method's own bulk volume, without being relaxed again. PBEsol+SOC adds spin–orbit coupling to PBEsol's converged potential, without further self-consistency. The self-consistent run, which gives the work function, has a Gaussian smearing of 0.06 eV, and k-points that span 96 Å or more. In its fixed potential we took the bands and their slopes at 876 k-points in r²SCAN, on a mesh that is 4 times as fine near the Fermi level. Our own script then continued each level linearly across its cell of that mesh, found the chemical potential at 300 K, and averaged the number of open channels over the electrons' energies. The bulk's values are calculated likewise, along the same direction. The nominal thickness is that of a layer that holds the conductor's atoms at the bulk's mean volume for an atom. The excess energy is at 0 K, over as much of the bulk crystal as its atoms make. 1 fΩ m² is 10⁻¹⁵ Ω m², and one quantum is 77.5 µS.", "structure_found_by": "It's a flat cut through the crystal. It keeps r²SCAN's bulk lattice along its plane, in the shortest repeat. PBEsol relaxed all its atoms, both as cut and from a shaken start with no symmetry. The shaken one ended no lower, to within 4 meV, so r²SCAN then relaxed the other. Longer repeats and other packings weren't searched, so it needn't be the lowest form, and a real film might reconstruct or break up. r²SCAN's relaxation has 0.1 eV of smearing, and k-points that span 40 Å or more. With those it also tried a start with parallel moments and one with mixed signs. No moment of 0.1 μB stayed that lowers the cell by 3 meV, so the final runs start with no spin.", "tests": "Our sums gave free electrons' exact conductance within 1% in one, two and three dimensions, but they can miscount at a node or a small gap, usually upwards, unless the mesh there is very fine. Several metals' bulk conductances are within about 1% of those that a second code, our DFT code, gave by another method, and CoSi's and CuAl2's within 3%. A finer mesh moved most tested bulks' by at most about 1%. In seven films, of Cu, Ru, Mo, NiAl, MoP, CoSi and NbAs, a cutoff of 600 eV, 5 Å more vacuum, denser k-points or a finer mesh for the bands moved r²SCAN's conductance by at most 1.1%, its excess energy by 0.4% and its work function by 0.03 eV (0.7%). ", "lab_check": "The conductance hasn't been checked against measurements. The work functions missed our check, on 24 clean faces of ten elements, in films of 1.5 nm or more, against Derry, Kern and Worth's recommended values (as arXiv:1902.07811 quotes them). On average r²SCAN's were 0.28 eV (5.9%) off, PBEsol's 0.20 eV (4.2%) and RPBE's 0.41 eV (8.7%), mostly too low, where our mark was 5%. Their changes between faces were 38 to 43% off, against a mark of 35%, though about 89% had the right sign.", "results": {"r²SCAN": {"ballistic_conductance_along": {"[10-1]": {"in_quanta_of_2e2_over_h_per_nm_of_width": 8.78, "per_area_of_the_cross_section_per_fOhm_m2": 0.957, "the_bulk's_per_fOhm_m2": 0.907, "over_the_bulk's": 1.05, "quanta_with_the_chemical_potential_shifted_by_eV": {"-0.2": 8.45, "-0.1": 8.63, "+0.1": 8.93, "+0.2": 9.04}, "conductivity_over_the_bulk's_if_all_states_had_one_lifetime": 1.03}, "[1-21]": {"in_quanta_of_2e2_over_h_per_nm_of_width": 8.36, "per_area_of_the_cross_section_per_fOhm_m2": 0.911, "the_bulk's_per_fOhm_m2": 0.868, "over_the_bulk's": 1.05, "quanta_with_the_chemical_potential_shifted_by_eV": {"-0.2": 8.06, "-0.1": 8.22, "+0.1": 8.49, "+0.2": 8.58}, "conductivity_over_the_bulk's_if_all_states_had_one_lifetime": 1.03}}, "density_of_states_at_the_chemical_potential_per_eV_and_atom_of_the_conductor": 0.281, "the_bulk's_density_of_states": 0.258, "work_function_eV": 4.48, "excess_energy_eV_per_atom": 0.278, "excess_energy_per_nominal_surface_J_m2": 0.91}, "PBEsol": {"lengths_scaled_by": 0.9872, "ballistic_conductance_along": {"[10-1]": {"in_quanta_of_2e2_over_h_per_nm_of_width": 8.94, "per_area_of_the_cross_section_per_fOhm_m2": 0.987, "the_bulk's_per_fOhm_m2": 0.925, "over_the_bulk's": 1.07, "quanta_with_the_chemical_potential_shifted_by_eV": {"-0.2": 8.6, "-0.1": 8.78, "+0.1": 9.08, "+0.2": 9.11}, "conductivity_over_the_bulk's_if_all_states_had_one_lifetime": 1.03}, "[1-21]": {"in_quanta_of_2e2_over_h_per_nm_of_width": 8.41, "per_area_of_the_cross_section_per_fOhm_m2": 0.929, "the_bulk's_per_fOhm_m2": 0.886, "over_the_bulk's": 1.05, "quanta_with_the_chemical_potential_shifted_by_eV": {"-0.2": 8.11, "-0.1": 8.27, "+0.1": 8.52, "+0.2": 8.49}, "conductivity_over_the_bulk's_if_all_states_had_one_lifetime": 1.03}}, "density_of_states_at_the_chemical_potential_per_eV_and_atom_of_the_conductor": 0.292, "the_bulk's_density_of_states": 0.262, "work_function_eV": 4.64, "excess_energy_eV_per_atom": 0.298, "excess_energy_per_nominal_surface_J_m2": 1.01}, "RPBE": {"lengths_scaled_by": 1.0253, "ballistic_conductance_along": {"[10-1]": {"in_quanta_of_2e2_over_h_per_nm_of_width": 8.53, "per_area_of_the_cross_section_per_fOhm_m2": 0.906, "the_bulk's_per_fOhm_m2": 0.867, "over_the_bulk's": 1.05, "quanta_with_the_chemical_potential_shifted_by_eV": {"-0.2": 8.18, "-0.1": 8.37, "+0.1": 8.69, "+0.2": 8.81}, "conductivity_over_the_bulk's_if_all_states_had_one_lifetime": 1.03}, "[1-21]": {"in_quanta_of_2e2_over_h_per_nm_of_width": 8.17, "per_area_of_the_cross_section_per_fOhm_m2": 0.868, "the_bulk's_per_fOhm_m2": 0.829, "over_the_bulk's": 1.05, "quanta_with_the_chemical_potential_shifted_by_eV": {"-0.2": 7.84, "-0.1": 8.02, "+0.1": 8.31, "+0.2": 8.42}, "conductivity_over_the_bulk's_if_all_states_had_one_lifetime": 1.03}}, "density_of_states_at_the_chemical_potential_per_eV_and_atom_of_the_conductor": 0.305, "the_bulk's_density_of_states": 0.284, "work_function_eV": 4.31, "excess_energy_eV_per_atom": 0.177, "excess_energy_per_nominal_surface_J_m2": 0.55}, "PBEsol+SOC": {"lengths_scaled_by": 0.9872, "ballistic_conductance_along": {"[10-1]": {"in_quanta_of_2e2_over_h_per_nm_of_width": 8.94, "per_area_of_the_cross_section_per_fOhm_m2": 0.987, "the_bulk's_per_fOhm_m2": 0.925, "over_the_bulk's": 1.07, "quanta_with_the_chemical_potential_shifted_by_eV": {"-0.2": 8.6, "-0.1": 8.78, "+0.1": 9.08, "+0.2": 9.11}, "conductivity_over_the_bulk's_if_all_states_had_one_lifetime": 1.03}, "[1-21]": {"in_quanta_of_2e2_over_h_per_nm_of_width": 8.41, "per_area_of_the_cross_section_per_fOhm_m2": 0.928, "the_bulk's_per_fOhm_m2": 0.885, "over_the_bulk's": 1.05, "quanta_with_the_chemical_potential_shifted_by_eV": {"-0.2": 8.1, "-0.1": 8.27, "+0.1": 8.52, "+0.2": 8.48}, "conductivity_over_the_bulk's_if_all_states_had_one_lifetime": 1.03}}, "density_of_states_at_the_chemical_potential_per_eV_and_atom_of_the_conductor": 0.294, "the_bulk's_density_of_states": 0.263}}, "agreement_on_the_conductance_per_area": {"[10-1]": {"range_across_methods_as_percent_of_their_mean": 8, "it_is": "above the bulk's in every method"}, "[1-21]": {"range_across_methods_as_percent_of_their_mean": 7, "it_is": "above the bulk's in every method"}}, "inside_the_film": {"about": "In r²SCAN. The shares of the conductance along [10-1] weigh each state by its projections on the atoms' spheres, which favour d orbitals.", "layers": 3, "spacings_of_the_top_layers_in_the_bulk_and_here_A": [[2.37, 2.352], [2.37, 2.352]], "percent_of_the_conductance_by_layer_from_the_top": [["Ag", 33.8], ["Ag", 32.3], ["Ag", 33.8]]}, "structure_in_r²SCAN": {"repeat_A": [[2.9027, 0.0, 0.0], [1.4514, 2.5138, 0.0]], "currents'_directions": {"[10-1]": [1.0, 0.0, 0.0], "[1-21]": [0.0, -1.0, 0.0]}, "atoms_A": [["Ag", 2.903, 1.676, 7.498], ["Ag", 1.451, 0.838, 9.85], ["Ag", 0.0, 0.0, 12.202]]}, "run_times": ["r²SCAN relaxation of a bulk crystal, in VASP (1 atoms): 16 s on 16 vCPUs (Intel Xeon).", "r²SCAN bands of a bulk crystal, in VASP (1 atoms): 154 s on 16 vCPUs (AMD EPYC).", "PBEsol relaxation of a bulk crystal, in VASP, 2 runs (1 atoms): 5 to 8 s each on 16 vCPUs (Intel Xeon).", "PBEsol bands of a bulk crystal, in VASP (1 atoms): 69 s on 16 vCPUs (AMD EPYC).", "RPBE relaxation of a bulk crystal, in VASP, 2 runs (1 atoms): 6 to 12 s each on 16 vCPUs (Intel Xeon).", "RPBE bands of a bulk crystal, in VASP (1 atoms): 113 s on 16 vCPUs (Intel Xeon).", "PBEsol bands with spin–orbit coupling of a bulk crystal, in VASP (1 atoms): 325 s on 16 vCPUs (Intel Xeon).", "PBEsol relaxation of a film, in VASP, 2 runs (3 atoms): 25 to 56 s each on 16 vCPUs (AMD EPYC).", "r²SCAN relaxation of a film, in VASP (3 atoms): 132 s on 16 vCPUs (Intel Xeon).", "r²SCAN single point of a film, in VASP, 2 runs (3 atoms): 76 to 115 s each on 16 vCPUs (Intel Xeon).", "r²SCAN bands of a film, in VASP (3 atoms): 415 s on 16 vCPUs (AMD EPYC).", "r²SCAN single point of a bulk crystal, in VASP (1 atoms): 225 s on 16 vCPUs (Intel Xeon).", "PBEsol bands of a film, in VASP (3 atoms): 233 s on 16 vCPUs (AMD EPYC).", "PBEsol single point of a bulk crystal, in VASP (1 atoms): 108 s on 16 vCPUs (AMD EPYC).", "RPBE bands of a film, in VASP (3 atoms): 450 s on 16 vCPUs (Intel Xeon).", "RPBE single point of a bulk crystal, in VASP (1 atoms): 124 s on 16 vCPUs (AMD EPYC).", "PBEsol bands with spin–orbit coupling of a film, in VASP (3 atoms): 1,235 s on 16 vCPUs (AMD EPYC)."]}